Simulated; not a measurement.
{"formula": "Sc3ZrO", "space_group": "Cm", "property": "magnetic moments under pressure", "method": {"name": "r²SCAN, from cells of slightly less and more volume with the shape and atoms relaxed, at 0 K", "program": "dft", "known_error": "In our tests of r²SCAN on three strongly magnetic metals, the net moment's fall with pressure was within 12% of the measured one in two of them, but three times too small in YFe₂, and in 29 crystals whose d ln m/d ln V was 1 or more, another meta-GGA found no magnetic order in half, and typically differed by a factor of two in the rest."}, "notes": ["The remaining notes are on the crystal's structure and ground state.", "r²SCAN can give a metal moments that are too large, or that the real one lacks, and can choose the wrong order."], "caution": "Some of these results are doubtful; see the notes after them.", "values": {"log_moment_slope_with_log_volume": null, "hydrostatic_bulk_modulus_GPa": 89.8}, "structure": {"cell": {"a": 10.369, "b": 6.43, "c": 5.758, "beta": 90.08}, "sites": [["Sc", "2a", 0, 0, 0], ["Sc", "2a", 0.2385, 0, 0.6424], ["Sc", "4b", 0.0004, 0.2483, 0.4583], ["Sc", "4b", 0.2515, 0.2514, 0.1649], ["Zr", "2a", 0.5039, 0, 0.9431], ["Zr", "2a", 0.7605, 0, 0.6494], ["O", "2a", 0.1305, 0, 0.3104], ["O", "2a", 0.8724, 0, 0.3078]], "relaxed_in": "r²SCAN", "starting_structure": "a calculated one from the Alexandria database"}, "ground_state": {"method": "r²SCAN", "program": "dft", "energy_above_hull_meV_per_atom": 34, "magnetic_order": "antiferromagnetic"}, "notes_on_the_results": {"notes": ["With 2% less and more volume (steps of 0.02 in ln V), and the shape and atoms relaxed, in the same magnetic order, the pressure changes by +1.86 and −1.73 GPa, which is a bulk modulus of 89.8 GPa. Each 1% of volume changes a by 0.33%, b by 0.33% and c by 0.34%, and the angles too.", "The integral of the spin density's size, which is 0.30 μB per atom, changes by −1.45% when squeezed and by +0.71% when stretched. Those make no single slope, as where the spin state changes. The squeezed side alone gives a d ln m/d ln V of 0.72 and the stretched side 0.36, and neither counts as a result."]}, "run_times": {"this_property": ["r²SCAN relaxation in a fixed cell, 9 runs (20 atoms, 240 k-points, spin-polarised): from 5.5 min (3 steps) to 14 min (7 steps) on 16 vCPUs (AMD EPYC), summing to 92 min."]}}